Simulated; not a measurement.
{"formula": "Fr5HBr4", "space_group": "I4/mmm", "property": "electric field gradients and quadrupole couplings", "method": {"name": "r²SCAN+rVV10", "program": "dft", "known_error": "In our tests on 74 crystals, 83 quadrupole couplings of various elements lay typically 10% from the measured ones, and within 25% four times in five, though small ones can be far off."}, "notes": ["The gradients are for atoms at rest. Vzz is the tensor's principal value of largest size. A coupling is the size of eQVzz/h, for the isotope's tabulated quadrupole moment Q (Stone, IAEA, INDC(NDS)-0833, 2021). A site's number counts its element's sites in the structure's order.", "We haven't compared a gradient at Fr1, Fr2 and Fr3 with measurement, so the known error doesn't cover it.", "Our tests had no ²H.", "The values leave out spin–orbit coupling.", "The remaining notes are on the crystal's structure and ground state.", "Nearly all the compounds of Fr from which the hull is built are copies of like elements' compounds, so a missing competing phase is likelier than usual.", "The gap in r²SCAN+rVV10 is typically 20 to 30% too narrow, by our tests."], "values": {"sites": {"Fr1": {"Vzz_1e21_V_per_m2": -12.4, "asymmetry": 0.0}, "Fr2": {"Vzz_1e21_V_per_m2": 1.81, "asymmetry": 0.0}, "Fr3": {"Vzz_1e21_V_per_m2": -0.29, "asymmetry": 0.0}, "H": {"Vzz_1e21_V_per_m2": 0.03, "asymmetry": 0.0, "isotope": "2H", "quadrupole_coupling_size_MHz": 0.0021, "highest_NQR_line_MHz": 0.0016}, "Br1": {"Vzz_1e21_V_per_m2": -0.119, "asymmetry": 0.0, "Vzz_axis": "along c (towards a neighbouring Fr)", "isotope": "79Br", "quadrupole_coupling_size_MHz": 0.886, "highest_NQR_line_MHz": 0.443}, "Br2": {"Vzz_1e21_V_per_m2": 0.66, "asymmetry": 0.0, "Vzz_axis": "along c (towards a neighbouring Fr)", "isotope": "79Br", "quadrupole_coupling_size_MHz": 4.93, "highest_NQR_line_MHz": 2.46}}}, "structure": {"cell": {"a": 5.152, "c": 36.022}, "sites": [["Fr", "2a", 0, 0, 0], ["Fr", "4e", 0, 0, 0.2006], ["Fr", "4e", 0, 0, 0.407], ["H", "2b", 0, 0, 0.5], ["Br", "4e", 0, 0, 0.0994], ["Br", "4e", 0, 0, 0.3036]], "relaxed_in": "r²SCAN+rVV10", "starting_structure": "a guess, made by putting other elements into another crystal's structure, with its cell estimated from like compounds, by learned potentials and a fit to DFT's volumes"}, "ground_state": {"method": "r²SCAN+rVV10", "program": "dft", "energy_above_hull_meV_per_atom": 66, "magnetic_order": "none"}, "notes_on_the_results": {"notes": ["By Löwdin's projections, Br1's p orbital along the axis of Vzz holds 1.93 electrons, and the two across it 1.93 each on average; Br2's p orbital along the axis of Vzz holds 1.93 electrons, and the two across it 1.93 each on average. These counts move charge from anions to cations, so they compare only between sites with like neighbours, and to about 0.03 electron. In our tests an imbalance of under 0.2 electron followed the gradient poorly."]}, "run_times": {"this_property": ["r²SCAN+rVV10 single point with electric field gradients (10 atoms, 81 k-points): 27 s on 4 vCPUs (Intel Xeon).", "r²SCAN+rVV10 single point (10 atoms, 81 k-points): 30 s on 4 vCPUs (Intel Xeon).", "Together these used 3.8 vCPU-minutes."]}}